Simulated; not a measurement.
{"formula": "K3PdIn3O8", "space_group": "R-3m", "property": "band gap", "method": {"name": "HSE06, without phonons or spin–orbit coupling, but for the values that name the coupling", "program": "dft", "known_error": "We have no test on such crystals, and in our tests on nine compounds of Pd, Pt or Ir without moments, none an oxide, fluoride or chloride, HSE06 missed the measured gap by 0.3 eV on average, either way."}, "notes": ["If this gap lies between the filled and the empty d levels of Pd, excitations within that shell can absorb light far below it.", "HSE06's band edges were sought on its k-mesh, at points where the ground state's bands lie at or near their edges, and where its own levels pointed to a narrower gap. So a place that symmetry doesn't fix is usually taken from those bands, and is only rough.", "Coordinates of k are in the reciprocal axes of the conventional cell."], "values": {"band_gap_eV": 3.1, "gap_type": "indirect", "valence_top_at": "zone-boundary point k = (0, 0, 1.5)", "conduction_bottom_at": "zone-boundary point k = (0, 0.5, 1)", "least_direct_gap_eV": 3.57, "least_direct_gap_at": "near k = (0.07, 0.46, 1)", "band_gap_with_spin_orbit_eV": 3.08}, "structure": {"cell": {"a": 6.479, "c": 18.48}, "sites": [["K", "9d", 0.5, 0, 0.5], ["Pd", "3a", 0, 0, 0], ["In", "9e", 0.5, 0, 0], ["O", "6c", 0, 0, 0.2725], ["O", "18h", 0.1555, 0.8445, 0.0579]], "relaxed_in": "r²SCAN", "starting_structure": "a guess, made by putting other elements into another crystal's structure, and relaxing or resizing it with learned potentials"}, "ground_state": {"method": "r²SCAN", "program": "dft", "energy_above_hull_meV_per_atom": 0, "band_gap_eV": 1.9, "magnetic_order": "none"}, "notes_on_the_results": {"notes": ["The gap with spin–orbit coupling is HSE06's, less the 0.02 eV that the coupling takes from the gap in r²SCAN on this structure."]}, "run_times": {"this_property": ["HSE06 single point with band energies (15 atoms, 50 k-points, bands at 3 k-points): 21 s on 16 vCPUs (AMD EPYC).", "r²SCAN+SOC single point with band energies (15 atoms, 50 k-points, with a search for the band edges over many further k-points): 9 s on 16 vCPUs (AMD EPYC).", "Together these used 8.0 vCPU-minutes.", "Of these, the runs added for a study of the band edges with spin–orbit coupling (methods run: r²SCAN+SOC) used 2.4 vCPU-minutes.", "A calculation may also rest on runs that weren't added for it."]}}